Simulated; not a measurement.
{"formula": "CuAlCr4Te8", "space_group": "F-43m", "property": "magnetic ground state among collinear orders", "method": {"name": "r²SCAN+rVV10", "program": "dft", "known_error": "On insulators without a U in our tests, it told rightly whether a magnet has a net moment or is an antiferromagnet in 124 of 135, missed measured ordered moments by 0.4 μB on average, and gave an order to 9 of 22 that really have none. Its competing phases and elements may have used one too. Put on one zero, their energies agreed within 0.13 meV per atom in nine of ten, but about one magnetic run in fifty ended in another state."}, "notes": ["The moments are spins alone, and a site's is that within a sphere whose radius is about 0.4 of its atom's shortest bond.", "A label such as Te2 counts that element's sites, in the structure's order.", "The values with spin–orbit coupling rest on a further run, with no atom moved and the spins started along c. All the others leave it out.", "The ground state's band edges weren't searched for again with spin–orbit coupling, so its gap with that may be too wide. The ground state's two gaps alone don't show whether spin–orbit coupling has inverted the bands.", "Without a U, the gap in r²SCAN+rVV10 of a compound with moments on an open d shell can be several times too narrow.", "With spin–orbit coupling a gap in r²SCAN+rVV10 is usually too narrow, unless the bands are inverted, so it needn't be nearer the real one than the gap without."], "caution": "Some of these results are doubtful; see the notes after them.", "values": {"magnetic_order": "antiferromagnetic", "kind_of_order_is_decided_in_this_method": false, "net_moment_μB_per_formula_unit": 0.0, "site_moments_μB": {"Cr": [3.14, -3.14], "Te2": [0.14, -0.14]}, "with_spin_orbit": {"sizes_of_spin_moments_μB": {"Cr": 3.14}}, "without_it_on_the_same_k_points": {"sizes_of_spin_moments_μB": {"Cr": 3.14}}, "list_of_orders": [{"order": "the ground state's order (spins opposed in none of the Cr–Cr pairs at 3.89 Å and 2/3 at 4.11 Å)", "energy_meV_per_magnetic_atom": -0.6}, {"order": "parallel spins", "energy_meV_per_magnetic_atom": 0}, {"order": "spins opposed in half of the Cr–Cr pairs at 3.89 Å and none at 4.11 Å", "energy_meV_per_magnetic_atom": 24}, {"order": "spins opposed in 2/3 of the Cr–Cr pairs at 3.89 Å and none at 4.11 Å", "energy_meV_per_magnetic_atom": 36}]}, "structure": {"cell": {"a": 11.305}, "sites": [["Cu", "4a", 0, 0, 0], ["Al", "4c", 0.25, 0.25, 0.25], ["Cr", "16e", 0.6285, 0.6285, 0.6285], ["Te", "16e", 0.384, 0.384, 0.384], ["Te", "16e", 0.8679, 0.8679, 0.8679]], "relaxed_in": "r²SCAN+rVV10", "starting_structure": "a calculated one, made by putting other elements into a structure from the Materials Project or the Crystallography Open Database and relaxing it with the learned potential PET-OMat"}, "ground_state": {"method": "r²SCAN+rVV10", "program": "dft", "energy_above_hull_meV_per_atom": 0}, "notes_on_the_results": {"notes": ["By their coarse meshes of k-points, the list's energies can be several meV off.", "The magnetic order is undecided, since the lowest states are too close to rank with confidence. One of them has a net moment of 12.0 μB per formula unit, and the values are for another. Spins are parallel out to 3.89 Å, and opposed in 2/3 of the Cr–Cr pairs at 4.11 Å. The spins form (100) layers 2.8 to 2.9 Å apart, two up and two down.", "This is the lowest state found from seven collinear starts. The list's distances and energies, per Cr, are from rougher runs with fewer k-points, on the structure relaxed from parallel spins. With the full k-points, and relaxed only where that promised a gain, this state lies 0.5 meV per Cr below parallel spins. Relaxing this order promised next to no gain, so its structure is the one to which the parallel start relaxed. The gap depends on the order: in r²SCAN+rVV10 and on the same k-points, another state, with a net moment of 12.0 μB per formula unit, has no gap. The list leaves out further states, from +46 up. In the list, the state at 0 is a metal."]}}